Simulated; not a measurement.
{"formula": "Mg3Pt3Zn2", "space_group": "Immm", "property": "relaxed structure and formation energy", "method": {"name": "r²SCAN", "program": "our DFT code", "known_error": "On alloys and other crystals with few anions or none in our tests, it missed measured formation enthalpies by 0.05 eV per atom and volumes by 1.5% on average. Its competing phases and elements may have used any of our builds. Put on one zero, their energies agreed within 0.13 meV per atom in nine of ten, but about one magnetic run in fifty ended in another state."}, "notes": ["A learned potential took the relaxation's first steps, and DFT finished it. No distortion of lower symmetry was looked for, except any that an order of spins or orbitals brings, so the crystal may be unstable against one.", "The values with spin–orbit coupling rest on a further run, with no atom moved. All the others leave it out. In our tests on six compounds, our DFT code and VASP differed by 0.01 eV per atom on average in the coupling's effect on the formation energy.", "The hull is built from a list of measured and predicted phases of these elements, in the same method. Most of those were relaxed by a learned potential and then loosely by DFT, which in a few left the potential's cell as it was.", "In our tests the cohesive energies of 22 transition metals missed by 0.4 eV per atom on average, and a compound carries its elements' errors in proportion.", "The states at the Fermi level are averaged over about 0.1 eV.", "A label such as Mg1 counts that element's sites, in the structure's order.", "The formation energy is relative to hcp Mg, fcc Pt and hcp Zn.", "Our list of phases has no other structure of this formula, so none was compared."], "values": {"formation_energy_eV_per_atom": -0.723, "energy_above_hull_meV_per_atom": 18, "cohesive_energy_eV_per_atom": 3.86, "band_gap_eV": 0.0, "states_at_fermi_level_per_eV_per_atom": 0.25, "unenhanced_sommerfeld_coefficient_mJ_per_K2_per_mol_of_atoms": 0.6, "density_g_per_cm3": 10.78, "volume_Å3_per_atom": 15.2, "magnetic_order": "none", "formation_energy_with_spin_orbit_eV_per_atom": -0.694, "band_gap_with_spin_orbit_eV": 0.0, "states_at_fermi_level_with_spin_orbit_per_eV_per_atom": 0.26, "dimensions_of_bonding": 3, "is_polar": false, "nearest_neighbours_Å": {"Pt–Zn": 2.65, "Mg–Pt": 2.73}, "neighbours": {"Mg1": "8 Pt (4 at 2.73 and 4 at 2.86 Å) and 4 Mg at 2.87 Å [cuboctahedron]", "Mg2": "6 Pt at 2.73 Å, 4 Zn (2 at 2.75 and 2 at 2.91 Å) and 2 Mg at 2.87 Å [cuboctahedron]", "Pt1": "8 Mg at 2.73 Å and 4 Pt at 3.00 Å [cuboctahedron]", "Pt2": "4 Zn (2 at 2.65 and 2 at 2.77 Å), 6 Mg (4 at 2.73 and 2 at 2.86 Å) and 2 Pt at 3.00 Å [cuboctahedron]", "Zn": "4 Pt (2 at 2.65 and 2 at 2.77 Å), 4 Zn at 2.73 Å and 4 Mg (2 at 2.75 and 2 at 2.91 Å) [cuboctahedron]"}, "lowest_mixture_of_other_formulas": [{"formula": "Mg2Pt2Zn", "space_group": "Immm", "share_of_atoms": 0.625, "formation_energy_eV_per_atom": -0.775, "structure_is_from": "Alexandria"}, {"formula": "MgPtZn", "space_group": "Imma", "share_of_atoms": 0.375, "formation_energy_eV_per_atom": -0.683, "structure_is_by_analogy": true}], "energy_above_that_mixture_meV_per_atom": 18}, "structure": {"cell": {"a": 3.645, "b": 4.057, "c": 16.441}, "sites": [["Mg", "2a", 0, 0, 0], ["Mg", "4j", 0.5, 0, 0.3761], ["Pt", "2c", 0.5, 0.5, 0], ["Pt", "4j", 0.5, 0, 0.1342], ["Zn", "4i", 0, 0, 0.2508]], "relaxed_in": "r²SCAN", "before_relaxation": {"source": "a calculated one from the Alexandria database", "space_group": "Immm", "cell": {"a": 3.68, "b": 4.113, "c": 16.525}, "sites": [["Mg", "2a", 0, 0, 0], ["Mg", "4j", 0.5, 0, 0.3763], ["Pt", "2c", 0.5, 0.5, 0], ["Pt", "4j", 0.5, 0, 0.1337], ["Zn", "4i", 0, 0, 0.251]]}}, "notes_on_the_results": {"notes": ["The relaxed crystal is itself among the listed phases, one from Alexandria.", "No lower state came from starting with parallel spins."]}, "run_times": {"relaxation_and_ground_state": ["The learned potential PET-MAD, first guess at the structure, which DFT may not use (8 atoms): 12 s on 4 vCPUs (AMD EPYC).", "Our DFT code, r²SCAN single point, 5 runs (8 atoms): from 9 s (320 k-points, light settings) to 19 s (720 k-points) on 4 vCPUs (AMD EPYC), summing to 68 s.", "Our DFT code, r²SCAN relaxation, 2 runs (8 atoms): 9 s (320 k-points, 5 steps) and 10 s (720 k-points, 4 steps) on 16 vCPUs (AMD EPYC).", "Our DFT code, r²SCAN single point with band energies (8 atoms, 384 k-points, bands at 296 k-points): 9 s on 16 vCPUs (AMD EPYC).", "Our DFT code, r²SCAN single point with density of states (8 atoms, 200 k-points, 1,600-point k-mesh for the density of states): 10 s on 16 vCPUs (AMD EPYC).", "Our DFT code, r²SCAN+SOC single point with density of states (8 atoms, 200 k-points, 1,600-point k-mesh for the density of states): 24 s on 16 vCPUs (AMD EPYC).", "Together these used 22 vCPU-minutes."]}}